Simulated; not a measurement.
{"formula": "Cs2CoS2", "space_group": "Ibam", "property": "relaxed structure and formation energy", "method": {"name": "r²SCAN+rVV10", "program": "dft", "known_error": "On compounds with a large volume per atom in our tests, it missed measured formation enthalpies by 0.06 eV per atom and volumes by 1.7% on average. Its competing phases and elements may have used any of our builds. Put on one zero, their energies agreed within 0.13 meV per atom in nine of ten, but about one magnetic run in fifty ended in another state."}, "notes": ["A learned potential took the relaxation's first steps, and DFT finished it. No distortion of lower symmetry was looked for, except any that an order of spins or orbitals brings, so the crystal may be unstable against one.", "The hull is built from a list of measured and predicted phases of these elements, in the same method. Most of those were relaxed by a learned potential and then loosely by DFT, which in a few left the potential's cell as it was.", "In our tests the cohesive energies of 22 transition metals missed by 0.4 eV per atom on average, and a compound carries its elements' errors in proportion.", "Our list of phases has no other structure of this formula, so none was compared.", "Its gap is called direct or indirect in the zone of the magnetic cell, which is twice as large as the crystal's primitive cell and folds its bands.", "Without a U, the gap in r²SCAN+rVV10 of a compound with moments on an open d shell can be several times too narrow.", "r²SCAN+rVV10 can choose the wrong magnetic order, or give one to a crystal that really has none."], "values": {"formation_energy_eV_per_atom": -1.07, "energy_above_hull_meV_per_atom": 0, "cohesive_energy_eV_per_atom": 3.61, "band_gap_eV": 1.48, "gap_is_direct": false, "least_direct_gap_eV": 1.49, "density_g_per_cm3": 4.21, "volume_Å3_per_atom": 30.71, "magnetic_order": "antiferromagnetic", "kind_of_order_is_decided_in_this_method": true, "net_moment_μB_per_formula_unit": 0.0, "dimensions_of_bonding": 3, "is_polar": false, "nearest_neighbours_Å": {"Co–S": 2.33, "Cs–S": 3.45}, "neighbours": {"Cs": "6 S at 3.45 to 3.70 Å and 2 Co at 3.54 Å", "Co": "4 S at 2.33 Å [CoS₄ tetrahedron, angles 96 to 118°]", "S": "2 Co at 2.33 Å (84° apart) and 6 Cs at 3.45 to 3.70 Å"}, "shortest_distances_of_other_pairs_Å": {"Co–Co": 3.12, "Cs–Cs": 3.9}, "lowest_mixture_of_other_formulas": [{"formula": "Cs2Co3S4", "space_group": "Ibam", "share_of_atoms": 0.6, "formation_energy_eV_per_atom": -0.863, "structure_is_from": "the Materials Project"}, {"formula": "Cs2S", "space_group": "Pnma", "share_of_atoms": 0.4, "formation_energy_eV_per_atom": -1.279, "structure_is_from": "the Materials Project"}], "energy_above_that_mixture_meV_per_atom": -40}, "structure": {"cell": {"a": 7.165, "b": 13.72, "c": 6.248}, "sites": [["Cs", "8j", 0.163, 0.3493, 0], ["Co", "4a", 0, 0, 0.25], ["S", "8j", 0.1666, 0.0908, 0]], "relaxed_in": "r²SCAN+rVV10", "before_relaxation": {"source": "a calculated one from the Materials Project", "space_group": "Ibam", "cell": {"a": 7.393, "b": 13.909, "c": 6.253}, "sites": [["Cs", "8j", 0.1689, 0.3522, 0], ["Co", "4a", 0, 0, 0.25], ["S", "8j", 0.1614, 0.089, 0]]}}, "notes_on_the_results": {"notes": ["Through its 4 S, Co shares edges with 2 Co. That count leaves out Cs.", "The formation energy is relative to bcc Cs, ferromagnetic fcc Co (lower in r²SCAN+rVV10 than its usual form) and orthorhombic S₈.", "The relaxed crystal is itself among the listed phases, one from the Materials Project, and the Materials Project or the COD lists a sample in its space group."]}, "run_times": {"relaxation_and_ground_state": ["r²SCAN+rVV10 single point, 6 runs (10 atoms): from 10 s (72 k-points, light settings) to 18 s (96 k-points, spin-polarised, light settings) on 4 vCPUs (AMD EPYC), summing to 93 s.", "r²SCAN+rVV10 single point, 8 runs (spin-polarised): from 8 s (20 atoms, 36 k-points, light settings) to 18 s (20 atoms, 48 k-points, light settings) on 16 vCPUs (AMD EPYC), summing to 1.8 min.", "r²SCAN+rVV10 relaxation, 2 runs (spin-polarised, 5 steps): 12 s (10 atoms, 72 k-points) and 16 s (20 atoms, 18 k-points) on 16 vCPUs (AMD EPYC).", "r²SCAN+rVV10 single point with band energies, 3 runs (20 atoms, 64 k-points, spin-polarised): from 19 s (bands at 20 k-points) to 31 s (bands at 49 k-points) on 16 vCPUs (AMD EPYC), summing to 73 s.", "Together these used 62 vCPU-minutes."]}}